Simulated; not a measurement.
{"formula": "Cs2MgZnF6", "space_group": "R-3m", "property": "electric field gradients and quadrupole couplings", "method": {"name": "r²SCAN", "program": "dft", "known_error": "In our tests on 74 crystals, 83 quadrupole couplings of various elements lay typically 10% from the measured ones, and within 25% four times in five, though small ones can be far off."}, "notes": ["The gradients are for atoms at rest. Vzz is the tensor's principal value of largest size. A coupling is the size of eQVzz/h, for the isotope's tabulated quadrupole moment Q (Stone, IAEA, INDC(NDS)-0833, 2021). A site's number counts its element's sites in the structure's order.", "The remaining notes are on the crystal's structure and ground state.", "The gap of a halide in r²SCAN is typically 25 to 35% too narrow, by our tests."], "caution": "Some of these results are doubtful; see the notes after them.", "values": {"sites": {"Cs1": {"Vzz_1e21_V_per_m2": 3.11, "asymmetry": 0.0, "isotope": "133Cs", "quadrupole_coupling_size_MHz": 0.258, "highest_NQR_line_MHz": 0.055}, "Cs2": {"Vzz_1e21_V_per_m2": 1.0, "asymmetry": 0.0, "isotope": "133Cs", "quadrupole_coupling_size_MHz": 0.083, "highest_NQR_line_MHz": 0.018}, "Mg": {"Vzz_1e21_V_per_m2": -0.016, "asymmetry": 0.0, "isotope": "25Mg", "quadrupole_coupling_size_MHz": 0.075, "highest_NQR_line_MHz": 0.022}, "Zn1": {"Vzz_1e21_V_per_m2": 1.3, "asymmetry": 0.0, "Vzz_axis": "along c", "isotope": "67Zn", "quadrupole_coupling_size_MHz": 3.85, "highest_NQR_line_MHz": 1.15}, "Zn2": {"Vzz_1e21_V_per_m2": -3.57, "asymmetry": 0.0, "Vzz_axis": "along c", "isotope": "67Zn", "quadrupole_coupling_size_MHz": 10.5, "highest_NQR_line_MHz": 3.16}, "F1": {"Vzz_1e21_V_per_m2": -4.12, "asymmetry": 0.97}, "F2": {"Vzz_1e21_V_per_m2": 8.32, "asymmetry": 0.03}}}, "structure": {"cell": {"a": 6.102, "c": 29.519}, "sites": [["Cs", "6c", 0, 0, 0.1295], ["Cs", "6c", 0, 0, 0.286], ["Mg", "6c", 0, 0, 0.4064], ["Zn", "3a", 0, 0, 0], ["Zn", "3b", 0, 0, 0.5], ["F", "18h", 0.1417, 0.8583, 0.4538], ["F", "18h", 0.1664, 0.8336, 0.6276]], "relaxed_in": "r²SCAN", "starting_structure": "a calculated one from the Alexandria database"}, "ground_state": {"method": "r²SCAN", "program": "dft", "energy_above_hull_meV_per_atom": 10, "magnetic_order": "none"}, "notes_on_the_results": {"notes": ["Where the asymmetry is near 1, Vzz's sign and axis say little."]}, "run_times": {"this_property": ["r²SCAN single point with electric field gradients (20 atoms, 108 k-points): 18 s on 4 vCPUs (Intel Xeon)."]}}